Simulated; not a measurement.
{"formula": "Tl3Ho3US8", "space_group": "R-3m", "property": "band gap", "method": {"name": "HSE06, without phonons or spin–orbit coupling", "program": "Our DFT code (and our DFT code for the ground state's spin–orbit coupling)", "known_error": "We have no test on such magnets, and in our tests on four magnetic dioxides of actinides HSE06 missed the measured gap by 0.3 eV on average."}, "notes": ["Whether the gap is direct is judged in the zone of the magnetic cell, which is twice as large as the crystal's primitive cell and folds its bands.", "Spin–orbit coupling, which is left out, may narrow this gap.", "In our tests on 202 insulators with thallium, it took 0.15 eV off the gap in the median, and up to 1.0.", "Real 4f levels can lie within the gap, and absorb light below it.", "The remaining notes are on the crystal's structure and ground state.", "Ho is calculated as trivalent, with its 4f electrons held in the core, so their moment and levels are left out. Its PAW file is pslibrary's, regenerated with an added f projector that was set by agreement with VASP.", "A partly filled 5f shell has several states in r²SCAN, and a calculation can end in one that is up to 0.1 eV per atom above the lowest, with another gap and another ranking of the magnetic orders.", "The ground state's moments on uranium are the spins alone, without the orbital moments that spin–orbit coupling brings. The real moments on uranium, and their order, may be quite different, or they may vanish.", "r²SCAN puts the filled 5f levels of uranium too high and the empty ones too low, so the real gap may be much wider than r²SCAN's.", "r²SCAN+rVV10 can choose the wrong magnetic order, or give one to a crystal that really has none."], "caution": "The crystal's structure or ground state is in some doubt; see the notes after the results.", "values": {"band_gap_eV": 2.17, "gap_type": "indirect", "least_direct_gap_eV": 2.38, "band_gap_with_spin_orbit_eV": null}, "structure": {"cell": {"a": 7.942, "c": 22.397}, "sites": [["Tl", "9d", 0.5, 0, 0.5], ["Ho", "9e", 0.5, 0, 0], ["U", "3a", 0, 0, 0], ["S", "6c", 0, 0, 0.2675], ["S", "18h", 0.1661, 0.8339, 0.0656]], "relaxed_in": "r²SCAN+rVV10", "starting_structure": "a calculated one from the Alexandria database"}, "ground_state": {"method": "r²SCAN+rVV10", "program": "Our DFT code, and our DFT code for spin–orbit coupling", "energy_above_hull_meV_per_atom": 25, "band_gap_eV": 0.86, "band_gap_with_spin_orbit_eV": 0.75, "magnetic_order_without_4f_moments": "antiferromagnetic"}, "notes_on_the_results": {"notes": ["HSE06 with spin–orbit coupling isn't set up here for magnets. The change that the coupling makes in r²SCAN+rVV10 would leave a gap of 2.06 eV, but what it does to this partly filled shell there needn't hold in HSE06.", "The remaining notes are on the crystal's structure and ground state.", "A distortion to a lower symmetry strains the crystal by up to 0.3%, which is averaged out in the structure that is given.", "The earlier builds can't add it with PAW files that hold 4f electrons in the core. The runs started from the ground state's moments, but not from its filling of the f orbitals, and may have ended in another. The two runs' gaps are 0.82 eV with the coupling and 0.93 eV without it, and the gap that is given adds that change to the ground state's own. The run with the coupling was started afresh, and also from the state without it. They ended up to 0.4 meV per atom apart, and the lowest is given, though there may be lower states. The spins' common axis was held where it started, and another may be lower in energy."]}, "run_times": {"this_property": ["Our DFT code, HSE06 single point with band energies, 2 runs (30 atoms, 12 k-points, bands at 6 k-points, spin-polarised): 63 min to 1.8 h each on 32 vCPUs (AMD EPYC).", "Our DFT code, PBEsol+U single point, 2 runs (30 atoms, 4 k-points, spin-polarised): 20 to 87 s each on 4 vCPUs (AMD EPYC).", "Our DFT code, PBEsol+U single point (30 atoms, 4 k-points, spin-polarised): 1.9 min on 16 vCPUs (AMD EPYC).", "Our DFT code, PBEsol+U search for the lowest filling of the orbitals (30 atoms, 4 k-points, spin-polarised, light settings): 4.0 min on 4 vCPUs (AMD EPYC).", "Together these used 93 vCPU-hours."]}}